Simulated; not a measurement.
{"formula": "Cu2ZnO3", "space_group": "Pmmn", "property": "relaxed structure and formation energy", "method": {"name": "r²SCAN", "program": "dft", "known_error": "On oxides and halides in our tests, it missed measured formation enthalpies by 0.07 eV per atom and volumes by 1% on average. Its competing phases and elements may have used any of our builds. Put on one zero, their energies agreed within 0.13 meV per atom in nine of ten, but about one magnetic run in fifty ended in another state."}, "notes": ["A learned potential took the relaxation's first steps, and DFT finished it. No distortion of lower symmetry was looked for, except any that an order of spins or orbitals brings, so the crystal may be unstable against one.", "The hull is built from a list of measured and predicted phases of these elements, in the same method. Most of those were relaxed by a learned potential and then loosely by DFT, which in a few left the potential's cell as it was.", "In our tests the cohesive energies of 22 transition metals missed by 0.4 eV per atom on average, and a compound carries its elements' errors in proportion.", "A label such as O1 counts that element's sites, in the structure's order.", "The formation energy is relative to fcc Cu, hcp Zn and O₂ molecules.", "Our list of phases has no other structure of this formula, so none was compared.", "The relaxed crystal is itself among the listed phases, one from the Materials Project.", "Its gap is called direct or indirect in the zone of the magnetic cell, which is twice as large as the crystal's primitive cell and folds its bands.", "r²SCAN can choose the wrong magnetic order, or give one to a crystal that really has none."], "caution": "Some of these results are doubtful; see the notes after them.", "values": {"formation_energy_eV_per_atom": -0.995, "energy_above_hull_meV_per_atom": 65, "cohesive_energy_eV_per_atom": 3.96, "band_gap_eV": 1.27, "gap_is_direct": false, "least_direct_gap_eV": 1.33, "density_g_per_cm3": 6.5, "volume_Å3_per_atom": 10.24, "magnetic_order": "antiferromagnetic", "kind_of_order_is_decided_in_this_method": true, "net_moment_μB_per_formula_unit": 0.0, "dimensions_of_bonding": 3, "is_polar": false, "nearest_neighbours_Å": {"Cu–O": 1.92, "Zn–O": 2.03}, "neighbours": {"Cu": "5 O (4 at 1.92 to 1.97 and 1 at 2.69 Å) [CuO₄ square; 1 more O at 2.88 Å]", "Zn": "6 O (2 at 2.03, 2 at 2.08 and 2 at 2.39 Å) [ZnO₆ octahedron, uneven bonds, angles 78 to 100°]", "O1": "4 Cu (2 at 1.92 and 2 at 2.69 Å) and 2 Zn at 2.03 Å", "O2": "3 Cu (1 at 1.94 and 2 at 1.97 Å) and 2 Zn at 2.08 and 2.39 Å"}, "shortest_distances_of_other_pairs_Å": {"Cu–Cu": 2.81, "Cu–Zn": 2.99, "Zn–Zn": 3.3}, "lowest_mixture_of_other_formulas": [{"formula": "CuO", "space_group": "C2/c", "share_of_atoms": 0.667, "formation_energy_eV_per_atom": -0.771, "structure_is_from": "the Materials Project"}, {"formula": "ZnO", "space_group": "P6_3mc", "share_of_atoms": 0.333, "formation_energy_eV_per_atom": -1.636, "structure_is_from": "the Materials Project"}], "energy_above_that_mixture_meV_per_atom": 65}, "structure": {"origin_choice": 2, "cell": {"a": 3.912, "b": 9.52, "c": 3.298}, "sites": [["Cu", "4e", 0.25, 0.5858, 0.1786], ["Zn", "2a", 0.25, 0.25, 0.3239], ["O", "2b", 0.25, 0.75, 0.5166], ["O", "4e", 0.25, 0.0916, 0.8876]], "relaxed_in": "r²SCAN", "before_relaxation": {"source": "a calculated one from the Open Quantum Materials Database", "space_group": "Pmmn", "origin_choice": 2, "cell": {"a": 3.969, "b": 9.374, "c": 3.205}, "sites": [["Cu", "4e", 0.25, 0.5844, 0.1839], ["Zn", "2a", 0.25, 0.25, 0.3189], ["O", "2b", 0.25, 0.75, 0.5313], ["O", "4e", 0.25, 0.0891, 0.8568]]}}, "notes_on_the_results": {"notes": ["Through its 5 O, Cu shares edges with 3 Cu and 4 Zn, and corners with 6 Cu (Cu–O–Cu 90 to 167°) and 2 Zn. Through its 6 O, Zn shares edges with 8 Cu and 2 Zn, and corners with 4 Cu and 2 Zn (Zn–O–Zn 150°).", "Without a U, the gap in r²SCAN of a compound with moments on an open d shell can be several times too narrow."]}, "run_times": {"relaxation_and_ground_state": ["The learned potential PET-MAD, first guess at the structure, which DFT may not use (12 atoms): 19 s on 4 vCPUs (AMD EPYC).", "r²SCAN single point, 16 runs (12 atoms): from 8 s (168 k-points, light settings) to 27 s (288 k-points, spin-polarised) on 4 vCPUs (AMD EPYC), summing to 4.1 min.", "r²SCAN single point, 20 runs (spin-polarised): from 5 s (24 atoms, 72 k-points, light settings) to 13 s (24 atoms, 144 k-points) on 16 vCPUs (AMD EPYC), summing to 2.5 min.", "r²SCAN relaxation, 5 runs (spin-polarised): from 9 s (12 atoms, 168 k-points, 2 steps) to 24 s (12 atoms, 324 k-points, 9 steps) on 16 vCPUs (AMD EPYC), summing to 73 s.", "r²SCAN single point with band energies, 3 runs (24 atoms, 144 k-points, spin-polarised): from 16 s (bands at 25 k-points) to 26 s (bands at 92 k-points) on 16 vCPUs (AMD EPYC), summing to 59 s.", "Together these used 94 vCPU-minutes."]}}